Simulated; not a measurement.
{"formula": "LiIO3", "space_group": "P6_3", "property": "relaxed structure and ground state", "method": {"name": "B3LYP", "program": "dft", "in_general": "The crystal is relaxed with density functional theory in a plane-wave PAW code, using B3LYP, a hybrid functional that was fitted to molecules, with a fifth of exact exchange, with spin. DFT starts from a learned potential's guess (PET-MAD or PET-OMat) where that lies near the starting structure, and from the starting structure too where the guess goes far. A few collinear magnetic orders are tried wherever a moment survives, and the relaxation keeps the starting symmetry unless such an order lowers it. All this is at 0 K, for perfectly ordered crystals, without zero-point energy, spin–orbit coupling, a Hubbard U or long-range dispersion forces. Here r²SCAN relaxes each crystal first and searches its magnetic orders. B3LYP then relaxes it again on a coarser k-mesh, and its energy is corrected to the usual mesh by the change that r²SCAN shows between the two. In HSE06, where we tested it, that leaves an error of about 2 meV per atom in an insulator, and up to 20 in a metal. Where both functionals give a crystal no moments and a gap of over 0.15 eV, and r²SCAN shows that the coarser mesh displaces its structure, that is corrected in the same way."}, "structure": {"cell": {"a": 5.548, "c": 5.315}, "sites": [["Li", "2a", 0, 0, 0], ["I", "2b", "1/3", "2/3", 0.0634], ["O", "6c", 0.0998, 0.7581, 0.2204]], "relaxed_in": "B3LYP", "starting_structure": "a measured one from the Crystallography Open Database", "before_relaxation": {"space_group": "P6_3", "cell": {"a": 5.478, "c": 5.17}, "sites": [["Li", "2a", 0, 0, 0], ["I", "2b", "1/3", "2/3", 0.089], ["O", "6c", 0.094, 0.7515, 0.2542]]}}, "values": {"volume_Å3_per_atom": 14.17, "density_g_per_cm3": 4.26, "formation_energy_eV_per_atom": -0.908, "band_gap_eV": 5.71, "least_direct_gap_eV": 5.78, "magnetic_order": "none"}, "measured": ["Measured at an unlisted temperature: a = 5.478 Å and c = 5.170 Å (Acta Crystallographica 21, 841, 1966; COD 2310421). The relaxed volume is 5.5% larger. In the measured cell, the relaxed fractional coordinates put every atom within 0.14 Å of its measured place."], "notes_on_the_results": {"notes": ["Relaxed LiIO₃: space group P6_3, 10 atoms in the primitive cell, 14.17 Å³ per atom, 4.26 g/cm³", "Neighbours: Li has 6 O (3 at 2.06 and 3 at 2.25 Å) [LiO₆ octahedron, angles 81 to 94°]. I has 3 O at 1.81 Å [IO₃ trigonal pyramid]. O has 1 I at 1.81 Å and 2 Li at 2.06 and 2.25 Å. The shortest Li–Li distance is 2.66 Å.", "Formation energy: −0.908 eV per atom, from bcc Li (space group Im-3m), solid I₂ (space group Cmce) and O₂ molecules.", "Magnetism: no moments.", "r²SCAN had relaxed the crystal to 13.36 Å³ per atom.", "Band gap (B3LYP): 5.71 eV, indirect, from Γ to K. The least direct gap is 5.78 eV, at a point near k = (0.33, 0.33, 0.06). On this structure r²SCAN's gap is 4.38 eV, from a point near k = (0.23, 0.06, 0) to K, and its least direct gap is 4.47 eV. Here k is in the reciprocal axes of the conventional cell."]}, "run_times": {"this_calculation": ["r²SCAN single point, 4 runs (10 atoms): from 3 s (3×3×3 k-mesh) to 22 s (5×5×5 k-mesh, spin-polarised) on 4 vCPUs, summing to 38 s.", "r²SCAN relaxation (10 atoms, 5×5×5 k-mesh, 6 steps): 4 s on one H100 GPU.", "B3LYP relaxation (10 atoms, 3×3×3 k-mesh, 9 steps): 3.4 min on 16 vCPUs (AMD EPYC).", "r²SCAN single point with band energies, 3 runs (10 atoms, 80 k-points): from 7 s (bands at 30 k-points) to 14 s (bands at 74 k-points) on 4 vCPUs (Intel Xeon), summing to 33 s.", "B3LYP single point with band energies (10 atoms, 4×4×4 k-mesh, bands at 6 k-points): 26 s on 16 vCPUs (AMD EPYC).", "Together these used 66 vCPU-minutes and 4 s of an H100."]}}